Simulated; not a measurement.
{"formula": "BaTeO4", "space_group": "P2_1/c", "property": "dielectric response", "method": {"name": "r²SCAN perturbation theory, at 0 K", "program": "dft", "known_error": "In our tests against measurements, in r²SCAN, electronic permittivities of main-group and closed-shell compounds were typically 4% too high (65 crystals), and static ones under 20 were 4% off (85, mostly measured at room temperature)."}, "notes": ["The indices and the reflectance, at normal incidence, hold well below the gap and above the vibrations, and the polarisability is by Clausius and Mossotti's relation. A single permittivity is a mean over directions, and the single index and the reflectance follow from the mean electronic permittivity. The principal indices are listed lowest first, and the birefringence is their spread.", "Tensors have x along a and y in the plane of a and b, and a Born tensor is that of the atom at its site's listed position, with a row for each direction of the field. An element's sites are numbered in the structure's order.", "The listed frequencies are harmonic, at Γ and transverse, with each degenerate set given once. Stability away from Γ wasn't calculated.", "The values leave out spin–orbit coupling.", "The remaining notes are on the crystal's structure and ground state.", "The gap in r²SCAN is typically 20 to 30% too narrow, by our tests."], "structure": {"cell": {"a": 5.957, "b": 5.045, "c": 14.485, "beta": 110.81}, "sites": [["Ba", "4e", 0.1523, 0.1885, 0.1619], ["Te", "4e", 0.4163, 0.2492, 0.4329], ["O", "4e", 0.1089, 0.1438, 0.3529], ["O", "4e", 0.286, 0.5687, 0.4744], ["O", "4e", 0.3912, 0.0746, 0.5537], ["O", "4e", 0.4911, 0.1303, 0.827]], "relaxed_in": "r²SCAN", "starting_structure": "a measured one from the Crystallography Open Database"}, "values": {"static_permittivity": 10.0, "electronic_permittivity": 3.19, "ionic_permittivity": 6.84, "refractive_index": 1.79, "principal_refractive_indices": [1.734, 1.804, 1.821], "birefringence": 0.086, "reflectance_below_the_gap": 0.08, "electronic_polarisability_Å3_per_formula_unit": 10.3, "static_permittivity_tensor": [[8.15, 0, -0.67], [0, 12.8, 0], [-0.67, 0, 9.16]], "electronic_permittivity_tensor": [[3.03, 0, 0.07], [0, 3.32, 0], [0.07, 0, 3.24]], "born_charges_e": [{"site": "Ba", "mean": 2.76, "tensor": [[3.01, -0.24, 0.12], [-0.18, 2.45, 0.04], [0.07, 0.15, 2.83]]}, {"site": "Te", "mean": 4.57, "tensor": [[3.6, 0.1, 0.17], [0.16, 5.53, -0.03], [0.23, -0.02, 4.58]]}, {"site": "O1", "mean": -1.8, "tensor": [[-1.83, -0.38, -0.39], [-0.29, -1.73, -0.08], [-0.36, -0.2, -1.82]]}, {"site": "O2", "mean": -1.89, "tensor": [[-1.6, 0.09, -0.34], [-0.03, -2.31, -0.63], [-0.37, -0.43, -1.75]]}, {"site": "O3", "mean": -1.83, "tensor": [[-1.41, 0.32, 0.24], [0.35, -2.39, 0.58], [0.21, 0.36, -1.68]]}, {"site": "O4", "mean": -1.82, "tensor": [[-1.76, 0.5, 0.2], [0.49, -1.55, 0.03], [0.22, -0.11, -2.15]]}], "infrared_active_frequencies_cm-1": [43, 46, 76, 88, 96, 103, 110, 123, 126, 186, 197, 215, 218, 249, 252, 333, 334, 375, 387, 413, 420, 509, 509, 534, 548, 572, 578, 632, 663, 697, 704, 740, 774], "permittivity_that_each_adds": [0.08, 0.0, 1.39, 0.14, 0.0, 0.0, 1.22, 0.01, 0.99, 0.01, 0.1, 0.03, 0.11, 0.8, 0.02, 0.06, 0.56, 0.23, 0.0, 0.05, 0.17, 0.14, 0.02, 0.11, 0.02, 0.14, 0.1, 0.11, 0.0, 0.11, 0.03, 0.07, 0.0], "other_optical_frequencies_cm-1": [43, 58, 77, 87, 106, 119, 123, 129, 182, 188, 191, 199, 218, 221, 239, 241, 280, 280, 304, 309, 354, 355, 405, 435, 518, 524, 545, 547, 646, 648, 675, 675, 700, 707, 770, 773], "highest_polar_longitudinal_frequency_cm-1": 780}, "ground_state": {"method": "r²SCAN", "program": "dft", "energy_above_hull_meV_per_atom": 0, "magnetic_order": "none"}, "notes_on_the_results": {"notes": ["Of the 6.84 that the ions add to the mean permittivity, 1.39 comes from the vibration at 76 cm⁻¹ (kinetic energy 52% Ba, 29% Te and 19% O), 1.22 from that at 110 cm⁻¹ (55% Ba, 25% O and 20% Te) and 0.99 from that at 126 cm⁻¹ (53% Ba, 25% O and 23% Te). The polar vibrations' mean frequency, weighted by what each adds and taken over inverse squares, is 123 cm⁻¹. That leaves out those under 76 cm⁻¹, which together add only 0.08.", "The lowest optical vibration's kinetic energy is 75% Ba and 17% O, and the highest one's 89% O and 11% Te.", "The structure's symmetry forbids piezoelectricity."]}, "run_times": {"this_property": ["r²SCAN DFPT Γ-point phonons, permittivity and Born charges with their ground state (24 atoms, 24 k-points, further k-points of its own for the field's response): 69 s on 16 vCPUs (AMD EPYC)."]}}